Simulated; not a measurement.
{"formula": "MoPt2Si3", "space_group": "Pmc2_1", "property": "Bader charges", "method": {"name": "r²SCAN, with Bader's analysis of the density", "program": "our DFT code", "known_error": "In our tests on over 100 crystals, our DFT code's and VASP's mean charges of an element differed by 0.01 e in the median, and by about 0.3 e at most, in perchlorates, where our DFT code's match a calculation with all the electrons."}, "notes": ["Sites are numbered by element in the order of the structure's list, and are given only where an element's atoms differ by 0.05 e or more.", "A Bader charge is not an oxidation state: in a salt it's usually smaller, and in an alloy it also counts how the atoms share the space.", "Our own script averages the atoms' charges, and gives any maximum of the density on a bond between two like atoms of a non-metal or metalloid to those atoms.", "Electrons between the atoms, as in an electride, count as an atom's unless the density has a maximum there.", "The values leave out spin–orbit coupling."], "values": {"mean_charges_e": {"Mo": 0.36, "Pt": -1.25, "Si": 0.71}, "charges_of_unlike_sites_e": {"Pt1": -1.35, "Pt2": -1.14, "Si1": 1.06, "Si2": 0.44, "Si3": 0.64}, "mean_basin_volumes_Å3": {"Mo": 14.7, "Pt": 19.7, "Si": 11.4}}, "structure": {"cell": {"a": 3.486, "b": 9.205, "c": 5.501}, "sites": [["Mo", "2a", 0, 0.1051, 0], ["Pt", "2a", 0, 0.2148, 0.4988], ["Pt", "2b", 0.5, 0.4705, 0.5001], ["Si", "2a", 0, 0.3729, 0.1553], ["Si", "2b", 0.5, 0.0649, 0.3277], ["Si", "2b", 0.5, 0.2783, 0.816]], "relaxed_in": "r²SCAN", "starting_structure": "a measured one from the Crystallography Open Database"}, "ground_state": {"method": "r²SCAN", "program": "our DFT code", "energy_above_hull_meV_per_atom": 0, "magnetic_order": "none"}, "run_times": {"this_property": ["Our DFT code, r²SCAN single point with Bader charges (12 atoms, 504 k-points): 47 s on 4 vCPUs (AMD EPYC)."]}}